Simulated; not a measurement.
{"formula": "NiAu2Te2", "space_group": "Ibam", "property": "relaxed structure and formation energy", "method": {"name": "r²SCAN", "program": "our DFT code", "known_error": "On magnetic metals in our tests, it missed measured formation enthalpies by 0.08 eV per atom and volumes by 2% on average. Its competing phases and elements may have used any of our builds. Put on one zero, their energies agreed within 0.13 meV per atom in nine of ten, but about one magnetic run in fifty ended in another state."}, "notes": ["A learned potential took the relaxation's first steps, and DFT finished it. No distortion of lower symmetry was looked for, except any that an order of spins or orbitals brings, so the crystal may be unstable against one.", "The values with spin–orbit coupling rest on a further run, with no atom moved and the spins started along c. All the others leave it out. In our tests on six compounds, our DFT code and VASP differed by 0.01 eV per atom on average in the coupling's effect on the formation energy.", "The hull is built from a list of measured and predicted phases of these elements, in the same method. Most of those were relaxed by a learned potential and then loosely by DFT, which in a few left the potential's cell as it was.", "In our tests the cohesive energies of 22 transition metals missed by 0.4 eV per atom on average, and a compound carries its elements' errors in proportion.", "The states at the Fermi level are averaged over about 0.1 eV.", "The formation energy is relative to ferromagnetic fcc Ni, fcc Au and trigonal Te.", "Our list of phases has no other structure of this formula, so none was compared."], "caution": "Some of these results are doubtful; see the notes after them.", "structure": {"cell": {"a": 6.096, "b": 11.606, "c": 5.932}, "sites": [["Ni", "4a", 0, 0, 0.25], ["Au", "8j", 0.212, 0.3789, 0], ["Te", "8j", 0.2509, 0.1325, 0]], "relaxed_in": "r²SCAN", "before_relaxation": {"source": "a calculated one from the Alexandria database", "space_group": "Ibam", "cell": {"a": 6.182, "b": 11.711, "c": 5.94}, "sites": [["Ni", "4a", 0, 0, 0.25], ["Au", "8j", 0.2071, 0.3793, 0], ["Te", "8j", 0.2494, 0.1332, 0]]}}, "values": {"formation_energy_eV_per_atom": -0.009, "energy_above_hull_meV_per_atom": 126, "cohesive_energy_eV_per_atom": 3.22, "band_gap_eV": 0.0, "states_at_fermi_level_per_eV_per_atom": 0.61, "unenhanced_sommerfeld_coefficient_mJ_per_K2_per_mol_of_atoms": 1.44, "density_g_per_cm3": 11.2, "volume_Å3_per_atom": 20.98, "magnetic_order": "antiferromagnetic", "kind_of_order_is_decided_in_this_method": false, "net_moment_μB_per_formula_unit": 0.0, "formation_energy_with_spin_orbit_eV_per_atom": 0.005, "band_gap_with_spin_orbit_eV": 0.0, "states_at_fermi_level_with_spin_orbit_per_eV_per_atom": 0.61, "dimensions_of_bonding": 3, "is_polar": false, "nearest_neighbours_Å": {"Ni–Te": 2.63, "Ni–Au": 2.69}, "neighbours": {"Ni": "4 Te at 2.63 Å, 4 Au at 2.69 Å and 2 Ni at 2.97 Å [NiTe₄ tetrahedron]", "Au": "2 Ni at 2.69 Å and 6 Te at 2.81 to 3.29 Å", "Te": "2 Ni at 2.63 Å and 6 Au at 2.81 to 3.29 Å"}, "shortest_distances_of_other_pairs_Å": {"Au–Au": 3.82}, "lowest_mixture_of_other_formulas": [{"formula": "NiTe2", "space_group": "P-3m1", "share_of_atoms": 0.6, "formation_energy_eV_per_atom": -0.225, "structure_is_from": "the Materials Project"}, {"formula": "Au", "share_of_atoms": 0.4}], "energy_above_that_mixture_meV_per_atom": 126}, "notes_on_the_results": {"notes": ["Through its 4 Te, Ni shares faces with 4 Au, edges with 2 Ni, and corners with 12 Au. Through its 6 Te, Au shares faces with 2 Ni, edges with 12 Au, and corners with 6 Ni and 6 Au (Au–Te–Au 170 to 180°).", "The magnetic order is undecided, since the lowest states are too close to rank with confidence. Only some starts reach its moments, and DFT often gives such a metal moments that the real one lacks, so this one's may not be real."]}, "run_times": {"relaxation_and_ground_state": ["The learned potential PET-OMat, first guess at the structure, which DFT may not use (10 atoms): 12 s on 4 vCPUs (AMD EPYC).", "Our DFT code, r²SCAN single point, 8 runs (10 atoms): from 8 s (48 k-points, spin-polarised) to 54 s (144 k-points, spin-polarised, light settings) on 4 vCPUs, summing to 3.9 min.", "Our DFT code, r²SCAN single point, 8 runs: from 12 s (10 atoms, 576 k-points) to 69 s (20 atoms, 108 k-points, spin-polarised, light settings) on 16 vCPUs, summing to 4.5 min.", "Our DFT code, r²SCAN relaxation, 5 runs: from 22 s (10 atoms, 200 k-points, spin-polarised, 5 steps) to 1.8 min (20 atoms, 288 k-points, spin-polarised, 5 steps) on 16 vCPUs (Intel Xeon), summing to 3.6 min.", "Our DFT code, r²SCAN single point with band energies (20 atoms, 288 k-points, bands at 168 k-points, spin-polarised): 3.2 min on 16 vCPUs (Intel Xeon).", "Our DFT code, r²SCAN single point with density of states (20 atoms, 60 k-points, 480-point k-mesh for the density of states, spin-polarised): 1.7 min on 16 vCPUs (Intel Xeon).", "Our DFT code, r²SCAN+SOC single point with density of states (20 atoms, 60 k-points, 480-point k-mesh for the density of states): 3.2 min on 16 vCPUs (Intel Xeon).", "Together these used 4.6 vCPU-hours."]}}